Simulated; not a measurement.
{"material": "amorphous C₅₃Si₃₁O₁₀H₆ at 2.655 g/cm³", "nominal_atomic_percent": {"C": 53.0, "H": 6.0, "O": 10.0, "Si": 31.0}, "how_its_cells_were_made": "Learned potentials (NEPs) cooled 6 melts of about 103 atoms (starting temperature 3800 to 4000 K) at 8.8 to 550 K/ps, at the stated density. Of several coolings of each, the amorphous one of lowest energy was annealed by the learned potential PET-MAD. The amorphous ones were 4 from NEP89 and 2 from the NEP fitted to PBEsol. VASP, in r²SCAN+rVV10 without spin, then relaxed each glass's atoms at 0 K. Springs hindered gas molecules from forming while it was hot, and O from bonding to C or H. The density is an input. So fast a quench leaves far more dangling bonds than a real film has, and the composition may really crystallise or unmix.", "cell": "Number 4 of 6. One cell's values scatter about the glass's.", "atoms_in_the_cell": {"C": 54, "H": 6, "O": 10, "Si": 32}, "structure": {"method": "A learned potential's quench, last relaxed in r²SCAN+rVV10 by our DFT code.", "cubic_cell_side_angstrom": 10.233, "positions_angstrom": {"C": [[8.72, 3.39, 5.44], [4.91, 7.81, 8.31], [9.33, 9.81, 2.82], [9.9, 9.55, 0.24], [8.61, 8.88, 0.67], [9.69, 1.65, 1.16], [1.73, 8.01, 8.9], [8.16, 3.61, 8.71], [8.28, 9.06, 2.03], [1.67, 7.08, 7.61], [9.72, 1.27, 8.94], [0.47, 0.75, 4.76], [7.44, 4.61, 9.54], [3.77, 5.09, 6.97], [0.16, 6.05, 2.21], [7.53, 3.21, 7.56], [7.03, 9.55, 6.54], [9.76, 1.06, 2.51], [9.78, 6.17, 10.08], [1.11, 2.95, 3.31], [6.69, 7.41, 0.29], [5.01, 7.36, 2.12], [0.28, 1.66, 3.53], [6.31, 8.56, 3.71], [9.17, 8.64, 7.72], [2.16, 4.39, 0.65], [3.02, 3.19, 0.55], [0.97, 3.85, 7.72], [0.14, 7.75, 4.89], [8.05, 7.96, 8.59], [3.75, 6.25, 0.32], [9.78, 3.1, 0.81], [8.54, 9.65, 6.54], [9.43, 5.79, 1.12], [8.31, 2.6, 6.57], [3.76, 6.84, 1.6], [9.67, 0.79, 0.05], [0.86, 5.0, 5.01], [4.3, 8.0, 5.62], [1.2, 7.17, 1.79], [5.04, 7.88, 3.37], [4.0, 7.71, 4.25], [8.97, 5.92, 7.04], [2.57, 7.1, 2.41], [2.51, 5.53, 10.02], [2.69, 7.46, 3.74], [5.89, 4.7, 9.23], [7.82, 8.12, 10.06], [1.61, 3.71, 4.59], [4.59, 3.94, 6.37], [6.33, 7.63, 1.59], [0.61, 1.26, 6.2], [1.67, 8.01, 4.66], [7.13, 8.4, 2.5]], "H": [[4.82, 4.14, 5.31], [2.63, 4.04, 4.39], [9.28, 2.82, 4.69], [6.1, 9.64, 3.8], [1.64, 5.67, 5.39], [2.65, 2.52, 9.97]], "O": [[5.45, 2.03, 0.08], [6.42, 2.06, 3.08], [4.49, 0.25, 2.64], [4.65, 1.56, 7.87], [6.37, 10.17, 9.16], [4.84, 1.36, 5.2], [6.63, 4.6, 3.72], [5.39, 4.13, 1.61], [3.85, 10.1, 9.75], [3.91, 2.74, 3.25]], "Si": [[4.06, 2.15, 6.45], [9.93, 6.09, 4.02], [0.37, 9.31, 8.74], [6.48, 8.9, 8.12], [9.97, 3.12, 9.08], [2.67, 2.34, 2.24], [10.14, 7.34, 6.77], [4.87, 3.56, 0.19], [6.04, 4.31, 7.41], [6.63, 3.57, 2.48], [1.24, 6.86, 10.19], [7.9, 4.95, 4.67], [3.36, 8.93, 8.67], [4.64, 6.67, 6.88], [2.49, 8.26, 6.33], [1.74, 2.7, 6.3], [9.99, 4.53, 6.44], [4.95, 1.53, 3.58], [7.14, 6.17, 6.36], [1.85, 0.08, 7.11], [2.06, 9.97, 4.59], [0.74, 4.16, 1.85], [9.26, 1.06, 7.13], [8.29, 4.27, 1.0], [2.28, 5.26, 8.03], [2.78, 0.08, 2.43], [9.52, 9.48, 4.71], [6.23, 8.36, 5.55], [5.08, 0.86, 9.27], [0.7, 9.06, 1.82], [8.49, 6.11, 8.8], [5.33, 6.5, 9.6]]}}, "density": {"method": "It's an input.", "g_per_cm3": 2.65}, "pressure": {"method": "The static pressure at that density, in r²SCAN+rVV10 by our DFT code.", "known_error": "It was within 1.5 GPa of VASP's in 19 films. It depends on the quench, and isn't a prediction of a deposited film's stress.", "gpa": 1.8}, "thermal_conductivity": {"method": "Calculated by the harmonic theory of Allen and Feldman, in r²SCAN+rVV10 without spin, by our plane-wave PAW DFT code. That relaxed the cell's atoms again at its volume, to 0.003 eV/Å, and found its force constants by perturbation theory, at 500 eV and the k-point (¼, ¼, ¼). They were interpolated to 4×4×4 wavevectors. The long-ranged forces of the Born charges are left out in this cell, where the filled and empty levels at that k-point, which may be a defect's, lie within 0.5 eV, and the levels there are smeared by 0.05 eV. A mode's diffusivity sums its couplings to the others by the heat flux, and we gave that sum's delta function a Gaussian's standard deviation of 2 meV, which is four spacings of the lower half of the modes. The modes have Bose–Einstein statistics, and the structure is frozen at every temperature. Anharmonicity, the long free paths of sound waves, any electrons' heat and a film's interfaces are left out.", "known_error": "It failed its check, and can read far too low. For 17 films of silicon nitride, silicon and carbon at room temperature, it gave a median 0.7 of the measured value, and 0.4 to 1.0 for eight in ten. It told them apart no better than one constant does. Hydrogenated silicon came out at a third of the measured value, and a bulk diamond-like carbon at under a tenth. Three carbon films read 0.8 to 1.5 at room temperature, and 0.4 to 0.9 at 100 K.", "cautions": ["Some of these results are doubtful; see the notes after them."], "at_300_k_w_per_m_k": 0.977, "along_x_y_and_z_at_300_k_w_per_m_k": [0.948, 0.888, 1.09], "by_temperature_w_per_m_k": {"100 K": 0.392, "150 K": 0.616, "200 K": 0.779, "250 K": 0.894, "300 K": 0.977, "400 K": 1.08, "500 K": 1.14, "600 K": 1.18}, "notes_on_the_results": {"cautions": ["In this cell, halving or doubling the Gaussian changes the value at 100 K by 14%."]}}, "run_times": ["r²SCAN+rVV10 relaxation, perturbation theory and Allen–Feldman sums in our DFT code (102 atoms): 468 s on 16 vCPUs (AMD EPYC)."]}